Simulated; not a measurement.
{"formula": "MnInF5", "space_group": "Immm", "property": "band gap", "method": {"name": "HSE06, without phonons or spin–orbit coupling", "program": "dft"}, "notes": ["Whether the gap is direct is judged in the zone of the magnetic cell, which is twice as large as the crystal's primitive cell and folds its bands.", "Excitations within a partly filled d shell can absorb light far below this gap.", "HSE06 with spin–orbit coupling isn't set up here for magnets.", "Spin–orbit coupling, which is left out, may change this gap.", "The remaining notes are on the crystal's structure and ground state.", "r²SCAN+U can choose the wrong magnetic order, or give one to a crystal that really has none."], "caution": "The crystal's structure or ground state is in some doubt; see the notes after the results.", "values": {"band_gap_eV": 4.07, "gap_type": "direct", "least_direct_gap_eV": 4.07, "band_gap_with_spin_orbit_eV": null, "sizes_of_the_largest_moments_within_atomic_spheres_μB": {"Mn": 4.12}}, "structure": {"cell": {"a": 4.033, "b": 6.655, "c": 8.089}, "sites": [["Mn", "2a", 0, 0, 0], ["In", "2c", 0.5, 0.5, 0], ["F", "2d", 0.5, 0, 0.5], ["F", "4h", 0, 0.3113, 0.5], ["F", "4i", 0, 0, 0.2436]], "relaxed_in": "r²SCAN+U (U = 1.7 eV on Mn)", "starting_structure": "a guess, made by putting other elements into a known structure and scaling its cell"}, "ground_state": {"method": "r²SCAN+U", "program": "dft", "energy_above_hull_meV_per_atom": 82, "band_gap_eV": 2.97, "magnetic_order": "antiferromagnetic"}, "notes_on_the_results": {"notes": ["The remaining notes are on the crystal's structure and ground state.", "Another structure of this formula, one built by analogy in space group Cmcm, lies 9 meV per atom below the crystal."], "on_the_method": {"known_error": "We have no test on such salts of divalent manganese, and in our tests on ten ionic halides without moments, to which it gave 4 to 6 eV, HSE06 was 1.1 to 2.6 eV narrower than the measured band gap."}}, "run_times": {"this_property": ["HSE06 single point with band energies (14 atoms, 45 k-points, bands at 5 k-points, spin-polarised): 24 s on 16 vCPUs (AMD EPYC)."]}}